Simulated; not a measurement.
{"formula": "BaZn2(BO3)2", "space_group": "P-1", "property": "spin–orbit splittings at the band edges", "method": {"name": "r²SCAN with spin–orbit coupling", "program": "dft", "known_error": "In our tests on 11 semiconductors with no atom heavier than tellurium, r²SCAN's split-off energies were typically 5% under the measured ones (in Carrier and Wei, arXiv:cond-mat/0403409), while its gaps are usually too narrow, and its spin splittings have had only one test against measurement (Sakano et al., arXiv:1205.3005)."}, "notes": ["The bands, and so the gap, were made self-consistent with spin–orbit coupling, with no atom moved.", "The crystal has an inversion, which with time reversal keeps every level twofold, so no band's spins are split.", "Coordinates of k are in the reciprocal axes of the conventional cell.", "The remaining notes are on the crystal's structure and ground state.", "The gap in r²SCAN is typically 20 to 30% too narrow, by our tests."], "caution": "The crystal's structure or ground state is in some doubt; see the notes after the results.", "structure": {"cell": {"a": 4.964, "b": 5.14, "c": 6.901, "alpha": 86.95, "beta": 72.48, "gamma": 62.17}, "sites": [["Ba", "1a", 0, 0, 0], ["Zn", "2i", 0.439, 0.3073, 0.6414], ["B", "2i", 0.2578, 0.3154, 0.279], ["O", "2i", 0.0186, 0.5497, 0.2283], ["O", "2i", 0.3105, 0.032, 0.2489], ["O", "2i", 0.4819, 0.3506, 0.3439]], "relaxed_in": "r²SCAN", "starting_structure": "a calculated one from the Alexandria database"}, "values": {"r²SCAN_gap_without_the_coupling_eV": 3.73, "r²SCAN_gap_with_the_coupling_eV": 3.73, "valence_top_at": "near k = (0.58, 0.25, 0.13)", "conduction_bottom_at": "Γ", "valence_spin_splitting_meV": 0, "valence_spin_splitting_coefficient_α_eV_Å": 0, "conduction_spin_splitting_meV": 0, "conduction_spin_splitting_coefficient_α_eV_Å": 0}, "ground_state": {"method": "r²SCAN", "program": "dft", "energy_above_hull_meV_per_atom": 38, "magnetic_order": "none"}, "notes_on_the_results": {"notes": ["Without the coupling, neither edge is a threefold level that lies clear of the other bands, so no split-off energy is given.", "The remaining notes are on the crystal's structure and ground state.", "Another structure of this formula, a measured one (COD 1511004) in space group P2_12_12_1, lies 33 meV per atom below the crystal."]}, "run_times": {"this_property": ["r²SCAN+SOC single point with band energies (11 atoms, 75 k-points, with a search for the band edges over many further k-points): 14 s on 16 vCPUs (AMD EPYC)."]}}